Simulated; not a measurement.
{"formula": "CeAu2Cl6", "space_group": "C2/c", "property": "orbital make-up of the electronic states", "method": {"name": "r²SCAN+rVV10, with Löwdin's projections of the states", "program": "our DFT code", "known_error": "In our tests on 61 crystals, our DFT code and VASP agreed within 0.05 eV on a centre and 1 point on a share nine times in ten, but another choice of orbitals often changes a share by 10 to 60% of itself, and typically moves a centre by 0.1 eV, or by 0.3 for an early metal's d and 0.7 for a metal's p."}, "notes": ["Our DFT code projects the states on free atoms' orbitals, made orthogonal by Löwdin's method, and our own script averages over energy, so counts and shares are approximate.", "A shell's centre is the mean energy of the middle 80% of its filled states, over all its element's atoms, and its marks are the means around their 10% and 90% points. Its count includes its share of the bonds, so a formally empty shell has one too.", "Energies are from the Fermi level, and states are counted down to −12 eV, or −17 for Ce 5d and Cl 3p. A shell may have gaps between its marks, so its centre is a mean and needn't be a level. Weight in a distant band can pull a mark far out, and the centre too.", "Densities of states are of both spins, and are converged to about 5%, except beside narrow peaks and in dips. Those at the Fermi level are averaged over about 0.1 eV, so beside a steep edge they take in its tail.", "The rest of the states lies in shells that aren't named, such as most elements' outer s, or in no orbital, as between the atoms. Most metals' empty p shells aren't projected on, so their neighbours' counts and shares take in part of that weight.", "The d shell of Ce is wide enough to take in part of the neighbours' states, so its weight in the filled states and at the Fermi level can be too high.", "These states are calculated without spin–orbit coupling, which would split Au 5d and Ce 4f.", "The remaining notes are on the crystal's structure and ground state.", "r²SCAN leaves the 4f electron of trivalent Ce at the Fermi level, which can make an insulator a metal. A partly filled 4f shell has several states in r²SCAN, and a calculation can end in one that is up to 0.1 eV per atom above the lowest.", "Without a U, r²SCAN+rVV10 can turn an insulating oxide or halide with moments into a metal.", "r²SCAN+rVV10 can give a metal moments that are too large, or that the real one lacks, and can choose the wrong order."], "caution": "The crystal's structure or ground state is in some doubt; see the notes after the results.", "values": {"filled_shells": {"Ce 5d": {"electrons_per_atom": 1.9, "centre_eV": null, "lower_mark_eV": null, "upper_mark_eV": -2.2}, "Ce 4f": {"electrons_per_atom": 1.0, "centre_eV": -1.93, "lower_mark_eV": -3.1, "upper_mark_eV": -0.1}, "Au 5d": {"electrons_per_atom": 9.6, "centre_eV": -2.43, "lower_mark_eV": -4.8, "upper_mark_eV": -0.9}, "Cl 3p": {"electrons_per_atom": 5.3, "centre_eV": -3.02, "lower_mark_eV": -5.0, "upper_mark_eV": -1.5}}, "states_at_the_fermi_level_per_eV_per_atom": 0.47, "mean_states_per_eV_per_atom_in_ranges_from_the_fermi_level": {"−1.5 to 0 eV": 0.59, "−0.3 to 0 eV": 0.34, "0 to 0.3 eV": 0.9, "0 to 1.5 eV": 1.03}, "shares_at_the_fermi_level_percent": {"Ce 4f": 68, "Au 5d": 17, "Cl 3p": 10, "the rest": 5}, "states_at_the_fermi_level_per_eV_per_atom_of_its_element": {"Ce 5d": 0.007, "Ce 4f": 2.9, "Au 5d": 0.37, "Cl 3p": 0.068}}, "structure": {"cell": {"a": 12.54, "b": 12.039, "c": 6.526, "beta": 100.47}, "sites": [["Ce", "4e", 0, 0.1129, 0.25], ["Au", "8f", 0.1186, 0.4996, 0.3253], ["Cl", "8f", 0.119, 0.0635, 0.6276], ["Cl", "8f", 0.1297, 0.2375, 0.1048], ["Cl", "8f", 0.1269, 0.3648, 0.5794]], "relaxed_in": "r²SCAN+rVV10", "starting_structure": "a calculated one from the Alexandria database"}, "ground_state": {"method": "r²SCAN+rVV10", "program": "our DFT code", "energy_above_hull_meV_per_atom": 92, "magnetic_order": "ferromagnetic", "kind_of_order_is_decided_in_this_method": false}, "notes_on_the_results": {"notes": ["Part of Ce 5d lies far down, among the s bands, which pull its lower mark down to −14.9 eV, and can pull its centre too, which comes out at −4.88 eV, so neither is given as a value.", "Within 1.5 eV of the Fermi level the density of states, per eV and atom and averaged over about 0.1 eV, is highest (2.37) at +0.70 eV. It stays above half of that from +0.18 to +0.88 eV. Within 1.5 eV of the Fermi level it is lowest (0.000) at the upper end of that range.", "The remaining notes are on the crystal's structure and ground state.", "The crystal's relaxation moved far from the starting structure.", "The magnetic order is undecided, since the lowest states are too close to rank with confidence.", "In its magnetic order, a distortion shifts atoms by up to 0.04 Å, which is averaged out in the structure that is given.", "Spin–orbit coupling takes the ground state's density of states at the Fermi level from 0.47 to 0.78 per eV per atom. So large a change may come from a sharp peak, and is then unreliable."]}, "run_times": {"this_property": ["Our DFT code, r²SCAN+rVV10 single point with density of states (18 atoms, 96 k-points, 640-point k-mesh for the density of states, spin-polarised): 12 min on 16 vCPUs (Intel Xeon)."]}}